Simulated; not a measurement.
{"formula": "Tl2RuF6", "space_group": "C2/m", "property": "band gap", "method": {"name": "HSE06, without phonons or spin–orbit coupling", "program": "dft", "known_error": "In our one test on a magnet of a 4d or 5d metal HSE06's gap was about 2 eV wider than the measured one, and in 44 magnetic insulators of 3d metals it missed by 0.7 eV on average."}, "notes": ["Whether the gap is direct is judged in the zone of the magnetic cell, which is twice as large as the crystal's primitive cell and folds its bands.", "Spin–orbit coupling, which is left out, may change this gap.", "The remaining notes are on the crystal's structure and ground state.", "The magnetic orders were compared without spin–orbit coupling, which is strong on Ru, and can change which is lowest.", "r²SCAN can choose the wrong magnetic order, or give one to a crystal that really has none."], "caution": "The crystal's structure or ground state is in some doubt; see the notes after the results.", "structure": {"cell": {"a": 10.15, "b": 6.055, "c": 4.767, "beta": 90.2}, "sites": [["Tl", "4i", 0.3384, 0, 0.2959], ["Ru", "2a", 0, 0, 0], ["F", "4i", 0.1481, 0, 0.7616], ["F", "8j", 0.0858, 0.2354, 0.2132]], "relaxed_in": "r²SCAN", "starting_structure": "a calculated one, made by putting other elements into a structure from the Materials Project or the Crystallography Open Database and relaxing it with the learned potential PET-OMat"}, "values": {"band_gap_eV": 2.44, "gap_type": "indirect", "least_direct_gap_eV": 2.5, "band_gap_with_spin_orbit_eV": null}, "ground_state": {"method": "r²SCAN", "program": "dft", "energy_above_hull_meV_per_atom": 0, "band_gap_eV": 0.66, "band_gap_with_spin_orbit_eV": 0.64, "magnetic_order": "antiferromagnetic", "kind_of_order_is_decided_in_this_method": false}, "notes_on_the_results": {"notes": ["HSE06 with spin–orbit coupling isn't set up here for magnets. The change that the coupling makes in r²SCAN would leave a gap of 2.42 eV, but what it does to this partly filled shell there needn't hold in HSE06.", "The remaining notes are on the crystal's structure and ground state.", "The crystal's relaxation began in space group P-3m1 with 9 atoms in the primitive cell, and didn't keep that symmetry.", "The magnetic order is undecided, since the lowest states are too close to rank with confidence."]}, "run_times": {"this_property": ["HSE06 single point with band energies (18 atoms, 24 k-points, bands at 4 k-points, spin-polarised): 88 s on 16 vCPUs (Intel Xeon)."]}}